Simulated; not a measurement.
{"material": "A free film of polar orthorhombic (Pca2₁) HfO2 with (001) faces, 4 layers of cations thick, at its crystal's own lattice, bare", "series": ["A free film of polar orthorhombic (Pca2₁) HfO2 with (001) faces, at its crystal's own lattice, bare. What changes is the thickness.", "A free film of HfO2 with faces that come from the fluorite cube's {100}, 4 layers of cations thick, at its crystal's own lattice, bare. What changes is the phase and its face.", "A free film of a compound in the phase polar orthorhombic (Pca2₁) with (001) faces, 4 layers of cations thick, at its crystal's own lattice, bare. What changes is the compound.", "A free film of polar orthorhombic (Pca2₁) HfO2 with (001) faces, 4 layers of cations thick, bare. What changes is the strain.", "A free film of polar orthorhombic (Pca2₁) HfO2 with (001) faces, 4 layers of cations thick, at its crystal's own lattice. What changes is what cancels the polarisation's bound charge.", "A free film of polar orthorhombic (Pca2₁) HfO2 with (001) faces, 4 layers of cations thick, at its crystal's own lattice, with both faces ended alike. What changes is the ending."], "method": "Plane-wave PAW DFT in VASP 6.6.1, with static nuclei and a 600 eV cutoff, on a neutral periodic film of Hf8O16 with 14 Å of vacuum and a dipole correction. It was cut from the crystal's r²SCAN+rVV10 structure (indexed on a cell of 5.225, 5.015 and 5.038 Å at 90.0°, 90.0° and 90.0°), with a face of 5.015 × 5.225 Å at 90.0°. Energies are on a 2×2 k-mesh that is shifted off Γ. Levels are on a 2×2 one with Γ, which can miss a band's edge, and so are HSE06's energies, as differences from r²SCAN+rVV10's. One-shot HSE06 is HSE06's energy and levels on r²SCAN+rVV10's orbitals, without self-consistency. There is no vibrational energy, substrate or electrode. The learned potential PET-MAD, with an electrostatic term of ours, relaxed 298 arrangements of a face on 1 cut between the layers of cations, with the inside held, and then 43 whole films. It also relaxed 3 starts made from the forms that like films take at another thickness or strain, in a smaller cell or in a like compound. With steps from PET-MAD, r²SCAN+rVV10 relaxed 5 structures, and this is the lowest. The others ended +0.04, +0.92, +0.92 and +0.92 eV from it. One that only DFT keeps may have little or no barrier against leaving its phase. No larger cell was searched, and no other phase unless this film or a like one fell into it. Every atom was free, with no symmetry. The other functionals' values are single points on that structure and on its crystal's. By our own marks, a film keeps its phase if at most a twentieth of its middle layers' bonds break, as few are new, and as vectors they lie within 0.35 Å of the crystal's on average. A bond that moves by over 1.2 Å counts as broken.", "known_errors": ["r²SCAN+rVV10's bare surface energies, as means over Wulff shapes, against 17 measured on oxides, nearly all by calorimetry on powders: 28% off on average (our mark is 25%), and 7 are too large in size; the changes between them are 79% off (mark 50%), and 37 of 49 go the right way. This missed our marks. The measurements disagree too: monoclinic ZrO2 has 3.45 J/m² by its heat of solution (Radha et al., 2009), and 1.93 by that of adsorbing water (Drazin and Castro, 2015).", "r²SCAN+rVV10's shifts of the outer atoms, against 18 from diffraction on TiO2, Al2O3, MgO and ZnO: 64% off on average (our mark is 40%), and 12 are too large in size; 16 of 18 have the right sign. This missed our marks.", "The crystals' ionisation energies in HSE06, one-shot or self-consistent, against 9 from photoemission on oxides and GaN: 7% off on average (our mark is 10%), and 3 are too large in size; the changes between them are 71% off (mark 50%), and 24 of 27 go the right way. This missed our marks.", "A search with twice the effort, from another seed, found a lower form, by over 0.02 J/m², in 0 of 40 bare films that keep their phase. The largest gain was 0.00 J/m², or 0% of their mean surface energy.", "The records give the forms so found, but a film with no such start may have missed as much.", "In PBEsol, Quantum ESPRESSO's energies for each area differ from VASP's by 1.1% on average, in 82 of our bare films.", "On average over the 348 of our bare HfO2 films that had both, one-shot HSE06 differs from self-consistent HSE06 by 0.3% in the energy for each area, +0.05 eV (+0.6%) in the ionisation energy and +0.13 eV (+2.5%) in the gap.", "Another code, our DFT code, with its own PAW files, puts the polar, antipolar and tetragonal crystals' r²SCAN+rVV10 energies over the monoclinic's within 2.1 meV per cation of VASP's, and within 3.5%."], "doubts": ["Some of these results are doubtful; see the notes after them."], "thickness_at_the_crystal's_density_nm": 1.01, "r²SCAN+rVV10_phase": "Of the 42 bonds that its middle has as cut, it has broken 12, and it has made 4 new. As vectors they lie 0.84 Å from the crystal's. The coordination there is 5.8. So it has left its phase, as it was cut. Of the compound's crystals that we calculated, each turned and strained to fit, the nearest to its middle is non-polar orthorhombic (Pbcn), with the atoms a root-mean-square 0.12 Å off, and the next is tetragonal (P4₂/nmc), at 0.37 Å.", "energies": {"about": "The film's energy over that of its crystal, for the area of its two faces, so it's their mean.", "excess_energy_J_per_m2": {"r²SCAN+rVV10": 1.956, "r²SCAN": 1.633, "PBEsol": 1.63, "LDA": 2.015, "one-shot HSE06": 1.437, "HSE06": 1.433, "spread_as_percent_of_the_main_value": 30}, "the_compound's_usual_phase": "monoclinic (P2₁/c)", "the_film's_energy_over_that_phase's_crystal_meV_per_cation": {"r²SCAN+rVV10": 844.3, "r²SCAN": 729.2, "PBEsol": 726.2, "LDA": 872.5, "one-shot HSE06": 659.3, "HSE06": 658.4}, "its_own_crystal's_part_of_that_meV_per_cation": {"r²SCAN+rVV10": 44.8, "r²SCAN": 61.7, "PBEsol": 60.0, "LDA": 48.6, "one-shot HSE06": 71.9, "HSE06": 72.4}}, "r²SCAN+rVV10_stress": {"about": "The film's stress beyond its crystal's, as the mean of its two faces. It's positive where a face would shrink, and x is along the cell's first axis.", "excess_stress_N_per_m": {"xx": 4.25, "yy": 5.52, "xy": 5.12}}, "r²SCAN+rVV10_polarisation": {"the_crystal's_bound_charge_by_formal_charges": "0.91 e on each face of the cell (56 μC/cm²), positive on the bottom"}, "levels_eV": {"the_top's_vacuum_over_the_bottom's": {"r²SCAN+rVV10": 0.0, "r²SCAN": 0.0, "PBEsol": 0.0, "LDA": 0.0, "HSE06": 0.0}, "about_the_edges": "Against the vacuum beside each face. The film's own edges are its last filled and first empty levels, wherever in the film they lie.", "the_film's_own_edges": {"r²SCAN+rVV10": {"top": {"ionisation_energy": 7.24, "electron_affinity": 2.73}, "bottom": {"ionisation_energy": 7.24, "electron_affinity": 2.73}, "gap": 4.5}, "one-shot HSE06": {"top": {"ionisation_energy": 8.0, "electron_affinity": 2.25}, "bottom": {"ionisation_energy": 8.0, "electron_affinity": 2.25}, "gap": 5.76}, "HSE06": {"top": {"ionisation_energy": 7.94, "electron_affinity": 2.31}, "bottom": {"ionisation_energy": 7.94, "electron_affinity": 2.31}, "gap": 5.63}}}, "r²SCAN+rVV10_structure": {"about": "Coordinations are Hoppe's effective ones, with their weighted bond lengths. An anion's charge is Bader's, with its hydrogens'. A face's anions are those down to 1.2 Å under its outer layer of cations.", "space_group_within_0.05_A": "P2/c", "its_cut_leaves_two_like_faces": false, "the_crystal": {"coordination": 6.8, "bond_A": 2.131, "bader_charge_e": 2.66, "anions": ["4 O on 3 cations at 2.10 Å, -1.32 e", "4 O on 4 cations at 2.17 Å, -1.34 e"]}, "layers_of_cations_from_the_top": {"coordination": [4.8, 5.8, 5.8, 4.8], "bond_A": [2.047, 2.09, 2.09, 2.047], "bader_charge_e": [2.6, 2.67, 2.67, 2.6]}, "spacings_between_them_A": [2.739, 2.786, 2.739], "their_changes_from_the_crystal's_percent": [8.7, 10.6, 8.7], "each_face's_anions_and_any_foreign_ones_inside": {"top": ["2 O on 2 cations at 2.02 Å, -1.28 e", "2 O on 3 cations at 2.08 Å, -1.32 e"], "bottom": ["2 O on 2 cations at 2.02 Å, -1.28 e", "2 O on 3 cations at 2.08 Å, -1.32 e"]}, "cell_A": [[5.015, 0.0, 0.0], [0.0, 5.225, 0.0], [0.0, 0.0, 24.0]], "fractional_positions": {"O": "0.9929 0.2756 0.7081; 0.5058 0.7227 0.7081; 0.0206 0.8064 0.6384; 0.4780 0.1919 0.6384; 0.0203 0.3134 0.5933; 0.4783 0.6849 0.5933; 0.9747 0.8199 0.5232; 0.5238 0.1781 0.5232; 0.9747 0.3199 0.4768; 0.5238 0.6781 0.4768; 0.0202 0.8134 0.4067; 0.4782 0.1848 0.4067; 0.0205 0.3063 0.3616; 0.4779 0.6918 0.3616; 0.5056 0.2226 0.2919; 0.9927 0.7756 0.2919", "Hf": "0.7493 0.9992 0.6800; 0.2494 0.4992 0.6643; 0.2492 0.9991 0.5716; 0.7492 0.4991 0.5445; 0.7492 0.9991 0.4555; 0.2492 0.4991 0.4284; 0.2492 0.9991 0.3357; 0.7492 0.4991 0.3200"}}, "notes_on_the_results": {"doubts": ["This film has left the phase that it was cut from, so its values are those of what it became, and its energy for each area isn't that phase's surface energy. "]}, "run_times": ["a crystal's r²SCAN+rVV10 relaxation in VASP, with steps from PET-MAD, 6 runs (12 atoms): 264 to 519 s each on 8 vCPUs (AMD EPYC).", "a search of the faces with the learned potential PET-MAD, 2 runs (24 atoms): 218 to 551 s each on 16 vCPUs (AMD EPYC, Intel Xeon).", "a film's r²SCAN+rVV10 relaxation in VASP, with steps from PET-MAD, 6 runs (24 atoms): 166 to 2,122 s each on 16 vCPUs (AMD EPYC, Intel Xeon).", "relaxations with the learned potential PET-MAD (24 atoms): 37 s on 8 vCPUs (AMD EPYC).", "a film's single points in VASP, in r²SCAN+rVV10, r²SCAN, PBEsol and the LDA, with Bader's charges by critic2 (24 atoms): 350 s on 16 vCPUs (AMD EPYC).", "a film's one-shot HSE06 single point in VASP, after one in r²SCAN+rVV10 (24 atoms): 233 s on 16 vCPUs (AMD EPYC).", "a film's HSE06 single point in VASP, after one in r²SCAN+rVV10 (24 atoms): 1,152 s on 16 vCPUs (AMD EPYC).", "a crystal's single points in VASP, in r²SCAN+rVV10, r²SCAN, PBEsol and the LDA, with Bader's charges by critic2, 2 runs (12 atoms): 144 to 257 s each on 8 vCPUs (AMD EPYC).", "a crystal's one-shot HSE06 single point in VASP, after one in r²SCAN+rVV10, 3 runs (12 atoms): 109 to 135 s each on 8 vCPUs (AMD EPYC).", "a crystal's HSE06 single point in VASP, after one in r²SCAN+rVV10 (12 atoms): 427 s on 16 vCPUs (AMD EPYC).", "a crystal's HSE06 single point in VASP, after one in r²SCAN+rVV10, 2 runs (12 atoms): 583 to 599 s each on 32 vCPUs (AMD EPYC).", "a crystal's r²SCAN+rVV10 relaxation in VASP, with steps from PET-MAD, 3 runs (12 to 24 atoms): 415 to 482 s each on 16 vCPUs (AMD EPYC).", "a crystal's single points in VASP, in r²SCAN+rVV10, r²SCAN, PBEsol and the LDA, with Bader's charges by critic2 (12 atoms): 176 s on 16 vCPUs (AMD EPYC)."]}